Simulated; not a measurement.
{"formula": "CsRb2U2O7", "space_group": "Cmcm", "property": "band gap", "method": {"name": "HSE06, without phonons or spin–orbit coupling", "program": "dft", "known_error": "We have no test on such magnets, and in our tests on four magnetic dioxides of actinides HSE06 missed the measured gap by 0.3 eV on average."}, "notes": ["The least direct gap is taken within one spin.", "Spin–orbit coupling, which is left out, splits a partly filled f shell, and may change this gap markedly.", "Coordinates of k are in the reciprocal axes of the conventional cell.", "The remaining notes are on the crystal's structure and ground state.", "The ground state's moments on uranium are the spins alone, without the orbital moments that spin–orbit coupling brings. The real moments on uranium, and their order, may be quite different, or they may vanish.", "r²SCAN+U can choose the wrong magnetic order, or give one to a crystal that really has none.", "With a U, an order of the f orbitals can distort a crystal far more than it really does."], "values": {"band_gap_eV": 2.95, "gap_type": "between opposite spins", "valence_top_at": "zone-boundary point k = (0.5, 0.5, 0.5)", "conduction_bottom_at": "zone-boundary point k = (0, 1, 0)", "least_direct_gap_eV": 2.97, "least_direct_gap_at": "zone-boundary point k = (0, 1, 0)", "band_gap_with_spin_orbit_eV": null, "sizes_of_the_largest_moments_within_atomic_spheres_μB": {"U": 0.83}}, "structure": {"cell": {"a": 6.181, "b": 22.936, "c": 6.181}, "sites": [["Cs", "4c", 0, 0.2501, 0.25], ["Rb", "4c", 0, 0.0584, 0.25], ["Rb", "4c", 0, 0.442, 0.25], ["U", "4c", 0, 0.652, 0.25], ["U", "4c", 0, 0.8463, 0.25], ["O", "4c", 0, 0.5665, 0.25], ["O", "4c", 0, 0.7575, 0.25], ["O", "4c", 0, 0.9302, 0.25], ["O", "16h", 0.2481, 0.1525, 0.5014]], "relaxed_in": "r²SCAN+U (U = 1 eV on uranium)", "starting_structure": "a calculated one from the Alexandria database"}, "ground_state": {"method": "r²SCAN+U", "program": "dft", "energy_above_hull_meV_per_atom": 56, "band_gap_eV": 1.5, "band_gap_with_spin_orbit_eV": 1.23, "magnetic_order": "ferromagnetic"}, "notes_on_the_results": {"notes": ["The valence top is in the majority spin, and the conduction bottom in the other.", "HSE06 with spin–orbit coupling isn't set up here for magnets. The change that the coupling makes in r²SCAN+U would leave a gap of 2.68 eV, but what it does to this partly filled shell there needn't hold in HSE06.", "The remaining notes are on the crystal's structure and ground state.", "The crystal's relaxation began in space group I4/mmm with 12 atoms in the primitive cell, and didn't keep that symmetry."]}, "run_times": {"this_property": ["HSE06 single point with band energies, 2 runs (24 atoms, 20 k-points, bands at 5 k-points, spin-polarised): 8.8 to 9.5 min each on 16 vCPUs (Intel Xeon).", "PBEsol+U single point, 2 runs (24 atoms, 9 k-points, spin-polarised): 36 to 40 s each on 4 vCPUs (Intel Xeon).", "PBEsol+U search for the lowest filling of the orbitals (24 atoms, 9 k-points, spin-polarised, light settings): 2.4 min on 4 vCPUs (Intel Xeon).", "Together these used 5.1 vCPU-hours."]}}